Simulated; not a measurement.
{"material": "VCoSi on InAlP₂(001)", "family": "metallic compounds on III–V and II–VI semiconductors", "design": {"semiconductor": "InAlP2", "face": "(001)", "contact": "VCoSi"}, "name": "VCoSi on InAlP₂(001)", "semiconductor": "InAlP2", "semiconductor_face": "(001)", "contact": "VCoSi", "contact_structure": "relaxed from COD 8102916", "contact_space_group": "Pnma", "spin": "none, so any magnetic order is left out", "terminating_element": null, "segregated_element": null, "method": "Periodic cells of alternating semiconductor and contact, each with two interfaces and its own orientation of the contact, which takes the strain. The learned potential PET-MAD chose each cell's endings and arrangement. Our DFT code then relaxed all but the semiconductor's middle in r²SCAN (PAW, 480 eV). A barrier joins r²SCAN's Fermi level to the bulk's HSE06 band edges through the electrostatic potential in that middle, with spin–orbit coupling in the valence edge. It and the interface energy are means of the cell's two interfaces. The interface energy is against the bulk semiconductor and the strained contact, whose strain energy is the learned potential's, at the chemical potentials given, and against the pure element for any added atoms. A relaxation has settled once its forces are under 0.12 eV/Å and the next step promises under 0.03 eV, or once they are under 0.35 eV/Å and two steps have gained under 0.03 eV.", "check_against_measurements": {"summary": "This method failed its comparison with measurements on such contacts. Against 47 published barriers of cleanly laid contacts on III–V crystals, nearly all pure metals and two on an antimony-covered face, it was 0.30 eV off (root mean square), and 0.19 eV too low on average. The difference between two contacts on one crystal was 0.22 eV off, which is worse than the 0.17 eV of predicting none, though the difference between two semiconductors under one metal did beat that. These compounds, the ordered alloys and interface energies are unchecked. So these values are this method's, and aren't known to be a real contact's.", "properties": {}}, "notes": ["every interface is clean and at 0 K; the search lets the outer 3 to 4 Å of each crystal mix, which for a reactive metal can take up most or all of the contact, as that may be only 11 Å thick", "the search is short and can miss the lowest arrangement, and the barriers have no image lowering or band bending", "the k-mesh is shifted to leave out the zone's centre, so states at a band's very edge aren't sampled; a negative barrier means that the Fermi level lies in the band, and its size is rough", "VASP supplied the band edges' small steps from the k-mesh to the true extrema, and the spin–orbit shift", "InAlP₂ is an ordered crystal, which stands for the alloy with equal parts"], "caution": "Some of these results are doubtful; see the notes after them.", "electron_barrier_eV": 1.11, "hole_barrier_eV": 1.12, "hse06_band_gap_eV": 2.23, "interface_energy_J_per_m2": 1.47, "values_are": "means over the cells", "cells_without_a_result": 0, "barrier_standard_error_eV": 0.08, "barrier_standard_error_is": "from the 0.14 eV by which such a contact's cells usually scatter", "chemical_potentials_against_the_elements_eV": {"In": -0.73, "Al": -0.73, "P": -0.37, "V": -0.55, "Co": -0.55, "Si": -0.55}, "cells": [{"contact_face": "(011)", "contact_strains_percent": [5.2, 1.5], "area_angstrom2": 96.6, "formula": "Al30Co33In24P60Si31V32", "electron_barrier_eV": 1.12, "hole_barrier_eV": 1.11, "interface_energy_J_per_m2": 1.38, "rough_electron_barriers_at_the_semiconductors_upper_and_lower_faces_from_the_field_in_its_middle_eV": [1.01, 1.23], "k_mesh": [4, 2, 1], "largest_force_eV_per_angstrom": 0.066, "relaxation_settled": true, "thickest_mixed_layer_angstrom": 1.1, "contact_atoms": 96, "contact_atoms_over_3.6_angstrom_from_the_semiconductors": 52, "structure_from_the_learned_potential": {"lattice_angstrom": [[8.024, 0.0, 0.0], [0.0, 12.035, 0.0], [-2.122, -1.731, 38.596]], "species": ["Co", "Co", "Co", "Co", "Si", "Si", "Si", "Si", "Si", "Si", "Si", "Si", "Co", "Co", "Co", "Co", "V", "V", "V", "V", "V", "V", "V", "V", "Co", "Co", "Co", "Co", "Si", "P", "Si", "Si", "P", "P", "P", "P", "Co", "P", "Al", "Al", "Al", "Al", "Al", "Al", "P", "P", "P", "P", "P", "P", "In", "In", "In", "In", "In", "In", "P", "P", "P", "P", "P", "P", "Al", "Al", "Al", "Al", "Al", "Al", "P", "P", "P", "P", "P", "P", "In", "In", "In", "In", "In", "In", "P", "P", "P", "P", "P", "P", "Al", "Al", "Al", "Al", "Al", "Al", "P", "P", "P", "P", "P", "P", "In", "In", "In", "In", "In", "In", "P", "P", "P", "P", "P", "P", "Al", "Al", "Al", "Al", "Al", "Al", "P", "P", "P", "P", "P", "P", "In", "In", "In", "In", "In", "In", "P", "P", "P", "P", "P", "P", "Al", "Al", "Al", "Al", "Al", "Al", "P", "P", "P", "P", "P", "P", "Co", "Co", "Si", "Si", "Si", "Si", "Co", "Co", "V", "V", "V", "V", "V", "V", "V", "V", "Co", "Co", "Co", "Co", "Si", "Si", "Si", "Si", "Si", "Si", "Si", "Si", "Co", "Co", "Co", "Co", "V", "V", "V", "V", "V", "V", "V", "V", "Co", "Co", "Co", "Co", "Si", "Si", "Si", "Si", "Si", "Si", "Si", "Si", "Co", "Co", "Co", "Co", "V", "V", "V", "V", "V", "V", "V", "V"], "cartesian_positions_angstrom": [[4.607, 1.348, -16.75], [0.607, 12.09, -16.732], [4.606, 7.337, -16.73], [0.588, 6.121, -16.734], [0.185, 3.883, -16.616], [4.188, 3.589, -16.596], [4.196, 9.575, -16.576], [0.175, 9.836, -16.568], [6.624, 0.842, -15.888], [2.641, 0.616, -15.852], [2.594, 6.632, -15.814], [6.631, 6.808, -15.806], [2.228, 4.402, -15.696], [6.238, 3.081, -15.702], [2.21, 10.37, -15.663], [6.241, 9.045, -15.635], [0.724, 2.09, -15.007], [4.76, 11.367, -14.937], [4.691, 5.343, -14.896], [0.697, 8.091, -14.822], [7.741, 11.144, -14.499], [7.832, 4.994, -14.42], [3.813, 2.463, -14.406], [3.828, 8.316, -14.408], [6.261, 1.313, -13.795], [2.296, 0.117, -13.762], [6.188, 7.226, -13.704], [2.234, 6.101, -13.698], [1.902, 3.815, -13.596], [2.427, 10.011, -13.574], [6.035, 3.542, -13.552], [5.966, 9.532, -13.489], [0.29, 0.971, -13.036], [4.292, 0.727, -12.969], [0.16, 6.623, -12.792], [4.224, 6.546, -12.777], [1.771, 8.292, -12.472], [0.053, 9.814, -12.489], [3.9, 4.255, -11.964], [7.894, 4.341, -11.745], [4.101, 8.744, -11.525], [4.216, 11.387, -11.122], [0.184, 11.77, -11.107], [7.856, 8.036, -10.914], [1.938, 4.031, -10.414], [5.894, 4.058, -10.375], [2.039, 8.085, -10.086], [6.181, 11.987, -9.927], [5.799, 8.044, -9.901], [2.196, 11.991, -9.945], [1.986, 5.952, -8.679], [6.027, 2.118, -8.64], [2.021, 2.118, -8.632], [5.934, 5.903, -8.566], [2.033, 10.008, -8.439], [6.056, 10.025, -8.367], [0.048, 10.018, -6.902], [0.009, 2.038, -7.041], [-0.016, 6.001, -7.054], [4.021, 10.026, -6.907], [4.026, 2.041, -7.039], [3.94, 5.992, -7.007], [0.0, 0.0, -5.692], [0.0, 4.012, -5.692], [0.0, 8.024, -5.692], [4.012, 12.035, -5.692], [4.012, 4.012, -5.692], [4.012, 8.024, -5.692], [6.018, 0.0, -4.398], [6.018, 4.012, -4.398], [6.018, 8.024, -4.398], [2.006, 0.0, -4.398], [2.006, 4.012, -4.398], [2.006, 8.024, -4.398], [6.018, 10.03, -2.846], [6.018, 2.006, -2.846], [6.018, 6.018, -2.846], [2.006, 10.03, -2.846], [2.006, 2.006, -2.846], [2.006, 6.018, -2.846], [0.0, 10.03, -1.294], [0.0, 2.006, -1.294], [0.0, 6.018, -1.294], [4.012, 10.03, -1.294], [4.012, 2.006, -1.294], [4.012, 6.018, -1.294], [0.0, 0.0, 0.0], [0.0, 4.012, 0.0], [0.0, 8.024, 0.0], [4.012, 12.035, 0.0], [4.012, 4.012, 0.0], [4.012, 8.024, 0.0], [6.018, 0.0, 1.294], [6.018, 4.012, 1.294], [6.018, 8.024, 1.294], [2.006, 0.0, 1.294], [2.006, 4.012, 1.294], [2.006, 8.024, 1.294], [6.018, 10.03, 2.846], [6.018, 2.006, 2.846], [6.018, 6.018, 2.846], [2.006, 10.03, 2.846], [2.006, 2.006, 2.846], [2.006, 6.018, 2.846], [0.0, 10.03, 4.398], [0.0, 2.006, 4.398], [0.0, 6.018, 4.398], [4.012, 10.03, 4.398], [4.012, 2.006, 4.398], [4.012, 6.018, 4.398], [0.0, 0.0, 5.692], [0.0, 4.012, 5.692], [0.0, 8.024, 5.692], [4.012, 12.035, 5.692], [4.012, 4.012, 5.692], [4.012, 8.024, 5.692], [6.035, -0.03, 6.98], [6.016, 4.06, 6.978], [5.999, 8.017, 7.022], [2.004, -0.062, 6.978], [2.023, 4.028, 6.98], [1.986, 8.017, 7.023], [6.251, 2.022, 8.43], [2.24, 1.976, 8.429], [5.99, 10.031, 8.586], [1.98, 6.002, 8.587], [1.774, 10.018, 8.606], [5.788, 6.016, 8.606], [4.276, 1.869, 9.941], [0.265, 2.118, 9.941], [3.868, 9.839, 9.999], [7.881, 6.182, 10.0], [3.868, 5.752, 10.359], [7.875, 10.274, 10.362], [4.14, 11.872, 11.141], [0.125, 4.149, 11.143], [3.611, 7.925, 11.435], [7.623, 8.098, 11.436], [4.25, 3.442, 11.716], [0.239, 0.546, 11.717], [6.519, 3.113, 12.547], [2.508, 0.86, 12.551], [5.378, 8.048, 12.964], [1.364, 7.966, 12.964], [5.498, 11.722, 13.069], [1.486, 4.295, 13.069], [2.938, 2.722, 13.685], [6.953, 1.258, 13.687], [3.248, 10.895, 13.686], [3.618, 4.98, 13.702], [7.629, 11.035, 13.701], [7.263, 5.11, 13.686], [3.268, 8.672, 13.769], [7.278, 7.333, 13.769], [1.687, 6.307, 14.577], [5.696, 9.709, 14.579], [5.492, 3.554, 14.62], [1.479, 0.422, 14.623], [0.786, 9.344, 15.004], [4.796, 6.67, 15.007], [4.632, 0.649, 15.125], [0.622, 3.326, 15.122], [7.193, 11.667, 15.794], [3.18, 4.346, 15.794], [3.164, 10.376, 15.796], [7.175, 5.638, 15.794], [6.765, 1.843, 15.887], [2.755, 2.134, 15.886], [6.857, 7.906, 15.908], [2.845, 8.107, 15.91], [1.192, 11.133, 16.716], [1.191, 5.121, 16.709], [5.202, 4.877, 16.714], [5.205, 10.891, 16.714], [0.822, 7.368, 16.838], [4.832, 8.645, 16.84], [0.763, 1.348, 16.86], [4.772, 2.629, 16.861], [7.308, 3.653, 17.566], [7.334, 9.678, 17.577], [3.318, 6.33, 17.576], [3.298, 0.326, 17.57], [2.303, 3.313, 18.085], [2.316, 9.326, 18.086], [6.317, 0.666, 18.092], [6.324, 6.683, 18.082], [0.824, 5.63, 18.825], [0.83, 11.649, 18.832], [4.831, 4.367, 18.833], [4.844, 10.377, 18.83], [0.406, 1.868, 18.979], [0.414, 7.871, 18.973], [4.411, 2.12, 18.982], [4.429, 8.133, 18.973], [6.864, 4.881, 19.729], [6.876, 10.879, 19.73], [2.848, 5.119, 19.729], [2.863, 11.135, 19.727], [2.434, 1.348, 19.878], [2.443, 7.36, 19.884], [6.444, 2.641, 19.867], [6.454, 8.635, 19.892], [0.95, 3.67, 20.619], [0.971, 9.67, 20.611], [4.95, 6.324, 20.616], [4.986, 0.317, 20.592], [3.95, 3.318, 21.134], [3.958, 9.312, 21.143], [-0.056, 0.665, 21.115], [-0.055, 6.679, 21.14]]}, "structure_relaxed_in_r2scan": {"lattice_angstrom": [[8.024, 0.0, 0.0], [0.0, 12.035, 0.0], [-2.138, -1.726, 38.636]], "species": ["Co", "Co", "Co", "Co", "Si", "Si", "Si", "Si", "Si", "Si", "Si", "Si", "Co", "Co", "Co", "Co", "V", "V", "V", "V", "V", "V", "V", "V", "Co", "Co", "Co", "Co", "Si", "P", "Si", "Si", "P", "P", "P", "P", "Co", "P", "Al", "Al", "Al", "Al", "Al", "Al", "P", "P", "P", "P", "P", "P", "In", "In", "In", "In", "In", "In", "P", "P", "P", "P", "P", "P", "Al", "Al", "Al", "Al", "Al", "Al", "P", "P", "P", "P", "P", "P", "In", "In", "In", "In", "In", "In", "P", "P", "P", "P", "P", "P", "Al", "Al", "Al", "Al", "Al", "Al", "P", "P", "P", "P", "P", "P", "In", "In", "In", "In", "In", "In", "P", "P", "P", "P", "P", "P", "Al", "Al", "Al", "Al", "Al", "Al", "P", "P", "P", "P", "P", "P", "In", "In", "In", "In", "In", "In", "P", "P", "P", "P", "P", "P", "Al", "Al", "Al", "Al", "Al", "Al", "P", "P", "P", "P", "P", "P", "Co", "Co", "Si", "Si", "Si", "Si", "Co", "Co", "V", "V", "V", "V", "V", "V", "V", "V", "Co", "Co", "Co", "Co", "Si", "Si", "Si", "Si", "Si", "Si", "Si", "Si", "Co", "Co", "Co", "Co", "V", "V", "V", "V", "V", "V", "V", "V", "Co", "Co", "Co", "Co", "Si", "Si", "Si", "Si", "Si", "Si", "Si", "Si", "Co", "Co", "Co", "Co", "V", "V", "V", "V", "V", "V", "V", "V"], "cartesian_positions_angstrom": [[4.605, 1.367, -16.773], [0.608, 12.088, -16.756], [4.606, 7.344, -16.763], [0.591, 6.089, -16.757], [0.194, 3.86, -16.643], [4.195, 3.607, -16.62], [4.203, 9.571, -16.595], [0.175, 9.826, -16.596], [6.618, 0.828, -15.908], [2.641, 0.626, -15.872], [2.605, 6.625, -15.832], [6.629, 6.792, -15.839], [2.226, 4.386, -15.699], [6.242, 3.069, -15.717], [2.202, 10.372, -15.68], [6.245, 9.038, -15.65], [0.706, 2.08, -15.016], [4.778, 11.361, -14.944], [4.706, 5.349, -14.892], [0.683, 8.077, -14.849], [7.778, 11.164, -14.502], [7.875, 5.005, -14.428], [3.872, 2.432, -14.416], [3.882, 8.305, -14.403], [6.283, 1.321, -13.807], [2.329, 0.094, -13.788], [6.214, 7.257, -13.752], [2.25, 6.082, -13.727], [1.935, 3.781, -13.603], [2.416, 9.996, -13.616], [6.041, 3.56, -13.569], [5.985, 9.572, -13.509], [0.338, 1.003, -13.033], [4.312, 0.707, -12.962], [0.18, 6.651, -12.833], [4.239, 6.527, -12.807], [1.744, 8.335, -12.484], [0.01, 9.842, -12.425], [3.88, 4.25, -11.946], [7.896, 4.364, -11.753], [4.071, 8.723, -11.46], [4.186, 11.364, -11.092], [0.178, 11.8, -11.089], [7.833, 8.001, -10.937], [1.929, 4.02, -10.394], [5.895, 4.06, -10.381], [2.014, 8.066, -10.092], [6.164, 11.991, -9.928], [5.799, 8.031, -9.888], [2.188, 12.003, -9.923], [1.98, 5.941, -8.668], [6.02, 2.121, -8.637], [2.011, 2.126, -8.607], [5.932, 5.895, -8.554], [2.028, 9.999, -8.446], [6.067, 10.022, -8.37], [0.051, 10.018, -6.901], [-0.002, 2.039, -7.036], [-0.02, 6.001, -7.048], [4.022, 10.026, -6.916], [4.023, 2.041, -7.036], [3.937, 5.992, -7.004], [0.0, 0.0, -5.692], [0.0, 4.012, -5.692], [0.0, 8.024, -5.692], [4.012, 12.035, -5.692], [4.012, 4.012, -5.692], [4.012, 8.024, -5.692], [6.018, 0.0, -4.398], [6.018, 4.012, -4.398], [6.018, 8.024, -4.398], [2.006, 0.0, -4.398], [2.006, 4.012, -4.398], [2.006, 8.024, -4.398], [6.018, 10.03, -2.846], [6.018, 2.006, -2.846], [6.018, 6.018, -2.846], [2.006, 10.03, -2.846], [2.006, 2.006, -2.846], [2.006, 6.018, -2.846], [0.0, 10.03, -1.294], [0.0, 2.006, -1.294], [0.0, 6.018, -1.294], [4.012, 10.03, -1.294], [4.012, 2.006, -1.294], [4.012, 6.018, -1.294], [0.0, 0.0, 0.0], [0.0, 4.012, 0.0], [0.0, 8.024, 0.0], [4.012, 12.035, 0.0], [4.012, 4.012, 0.0], [4.012, 8.024, 0.0], [6.018, 0.0, 1.294], [6.018, 4.012, 1.294], [6.018, 8.024, 1.294], [2.006, 0.0, 1.294], [2.006, 4.012, 1.294], [2.006, 8.024, 1.294], [6.018, 10.03, 2.846], [6.018, 2.006, 2.846], [6.018, 6.018, 2.846], [2.006, 10.03, 2.846], [2.006, 2.006, 2.846], [2.006, 6.018, 2.846], [0.0, 10.03, 4.398], [0.0, 2.006, 4.398], [0.0, 6.018, 4.398], [4.012, 10.03, 4.398], [4.012, 2.006, 4.398], [4.012, 6.018, 4.398], [0.0, 0.0, 5.692], [0.0, 4.012, 5.692], [0.0, 8.024, 5.692], [4.012, 12.035, 5.692], [4.012, 4.012, 5.692], [4.012, 8.024, 5.692], [6.031, -0.028, 6.978], [6.012, 4.061, 6.979], [5.999, 8.019, 7.024], [2.0, -0.057, 6.98], [2.019, 4.033, 6.978], [1.986, 8.021, 7.024], [6.219, 2.022, 8.432], [2.208, 1.982, 8.432], [5.987, 10.034, 8.586], [1.975, 6.004, 8.586], [1.775, 10.022, 8.605], [5.786, 6.017, 8.605], [4.238, 1.85, 9.947], [0.226, 2.143, 9.947], [3.865, 9.832, 10.005], [7.876, 6.198, 10.006], [3.862, 5.756, 10.349], [7.873, 10.274, 10.351], [4.109, 11.852, 11.153], [0.096, 4.175, 11.153], [3.62, 7.914, 11.433], [7.631, 8.114, 11.435], [4.26, 3.454, 11.696], [0.247, 0.534, 11.695], [6.49, 3.134, 12.568], [2.478, 0.849, 12.568], [5.397, 8.033, 12.963], [1.384, 7.986, 12.963], [5.49, 11.737, 13.07], [1.478, 4.282, 13.07], [2.954, 2.716, 13.711], [6.966, 1.266, 13.711], [3.282, 10.922, 13.678], [3.624, 4.965, 13.696], [7.636, 11.053, 13.697], [7.292, 5.094, 13.676], [3.299, 8.687, 13.768], [7.309, 7.33, 13.768], [1.681, 6.326, 14.579], [5.694, 9.692, 14.581], [5.47, 3.539, 14.683], [1.462, 0.44, 14.684], [0.794, 9.359, 14.972], [4.807, 6.658, 14.972], [4.67, 0.622, 15.132], [0.657, 3.36, 15.131], [7.215, 11.651, 15.795], [3.202, 4.364, 15.793], [3.166, 10.374, 15.78], [7.176, 5.641, 15.778], [6.803, 1.836, 15.908], [2.79, 2.144, 15.906], [6.87, 7.907, 15.91], [2.858, 8.108, 15.91], [1.203, 11.101, 16.741], [1.194, 5.131, 16.725], [5.212, 4.913, 16.74], [5.207, 10.887, 16.728], [0.833, 7.372, 16.851], [4.847, 8.646, 16.849], [0.796, 1.328, 16.869], [4.807, 2.652, 16.871], [7.315, 3.652, 17.577], [7.322, 9.678, 17.594], [3.31, 6.337, 17.595], [3.304, 0.333, 17.58], [2.313, 3.322, 18.099], [2.334, 9.318, 18.106], [6.329, 0.662, 18.108], [6.343, 6.692, 18.1], [0.82, 5.648, 18.835], [0.836, 11.665, 18.842], [4.836, 4.354, 18.843], [4.844, 10.366, 18.837], [0.409, 1.882, 18.985], [0.421, 7.882, 18.988], [4.411, 2.112, 18.989], [4.44, 8.125, 18.985], [6.866, 4.883, 19.748], [6.883, 10.881, 19.745], [2.852, 5.121, 19.742], [2.863, 11.136, 19.744], [2.434, 1.344, 19.897], [2.45, 7.358, 19.908], [6.444, 2.644, 19.883], [6.461, 8.647, 19.915], [0.951, 3.675, 20.621], [0.971, 9.674, 20.625], [4.955, 6.318, 20.63], [4.98, 0.313, 20.591], [3.958, 3.314, 21.135], [3.95, 9.309, 21.144], [-0.046, 0.672, 21.113], [-0.055, 6.68, 21.148]]}}, {"contact_face": "(001)", "contact_strains_percent": [-3.2, -4.3], "area_angstrom2": 96.6, "formula": "Al30Co50In24P62Si39V41", "electron_barrier_eV": 1.11, "hole_barrier_eV": 1.12, "interface_energy_J_per_m2": 1.64, "rough_electron_barriers_at_the_semiconductors_upper_and_lower_faces_from_the_field_in_its_middle_eV": [1.06, 1.17], "k_mesh": [6, 2, 1], "largest_force_eV_per_angstrom": 0.092, "relaxation_settled": true, "thickest_mixed_layer_angstrom": 1.6, "contact_atoms": 130, "contact_atoms_over_3.6_angstrom_from_the_semiconductors": 77, "structure_from_the_learned_potential": {"lattice_angstrom": [[4.012, 4.012, 0.0], [-12.035, 12.035, 0.0], [0.442, -2.149, 41.299]], "species": ["Si", "Si", "Si", "Si", "Si", "V", "V", "V", "V", "V", "V", "V", "V", "V", "V", "Si", "Si", "P", "Si", "Si", "Co", "Co", "Co", "Co", "Co", "Co", "Co", "P", "Co", "Co", "P", "P", "P", "Co", "P", "P", "Al", "Al", "Al", "Al", "Al", "Al", "P", "P", "P", "P", "P", "P", "In", "In", "In", "In", "In", "In", "P", "P", "P", "P", "P", "P", "Al", "Al", "Al", "Al", "Al", "Al", "P", "P", "P", "P", "P", "P", "In", "In", "In", "In", "In", "In", "P", "P", "P", "P", "P", "P", "Al", "Al", "Al", "Al", "Al", "Al", "P", "P", "P", "P", "P", "P", "In", "In", "In", "In", "In", "In", "P", "P", "P", "P", "P", "P", "Al", "Al", "Al", "Al", "Al", "Al", "P", "P", "P", "P", "P", "P", "In", "In", "In", "In", "In", "In", "P", "P", "P", "P", "P", "P", "Al", "Al", "Al", "Al", "Al", "Al", "P", "V", "P", "P", "Co", "P", "P", "Co", "P", "Co", "Co", "Co", "P", "Co", "Co", "Co", "Co", "Co", "Si", "Si", "Si", "Si", "Si", "V", "V", "V", "V", "V", "V", "V", "V", "V", "V", "Si", "Si", "Si", "Si", "Si", "Co", "Co", "Co", "Co", "Co", "Co", "Co", "Co", "Co", "Co", "Si", "Si", "Si", "Si", "Si", "V", "V", "V", "V", "V", "V", "V", "V", "V", "V", "Si", "Si", "Si", "Si", "Si", "Co", "Co", "Co", "Co", "Co", "Co", "Co", "Co", "Co", "Co", "Si", "Si", "Si", "Si", "Si", "V", "V", "V", "V", "V", "V", "V", "V", "V", "V", "Si", "Si", "Si", "Si", "Si", "Co", "Co", "Co", "Co", "Co", "Co", "Co", "Co", "Co", "Co"], "cartesian_positions_angstrom": [[-0.991, 7.632, -16.314], [-3.368, 10.021, -16.293], [-8.281, 14.867, -16.231], [1.374, 5.24, -16.265], [-5.815, 12.499, -16.142], [-2.631, 3.631, -16.043], [-7.392, 8.406, -15.942], [-9.899, 10.889, -15.89], [-5.002, 5.952, -15.934], [-0.28, 1.229, -15.859], [-5.444, 10.349, -15.08], [-0.697, 5.621, -15.07], [-2.994, 7.924, -15.03], [1.653, 3.146, -14.98], [-7.939, 12.836, -14.92], [-7.849, 10.406, -14.492], [-5.319, 7.912, -14.505], [-10.263, 12.893, -14.381], [-0.744, 3.332, -14.386], [-2.982, 5.546, -14.425], [-7.782, 15.359, -14.074], [-3.106, 10.649, -14.123], [1.521, 5.993, -14.052], [-0.393, 7.874, -14.026], [-5.177, 12.681, -13.83], [-9.508, 11.174, -13.242], [0.12, 1.69, -13.25], [2.531, 4.313, -13.262], [-4.604, 6.275, -13.195], [-6.536, 9.16, -13.192], [-2.225, 8.94, -13.113], [-7.06, 13.654, -12.908], [-4.91, 10.624, -12.808], [-1.787, 4.523, -12.768], [-0.253, 6.078, -12.718], [-8.107, 10.046, -12.072], [0.162, 3.459, -11.685], [-4.144, 4.344, -11.597], [-3.826, 7.693, -11.549], [0.144, 0.411, -11.33], [-7.972, 12.25, -11.235], [-4.124, 11.973, -11.071], [-1.986, 4.046, -10.395], [2.043, 3.966, -10.209], [-5.924, 7.957, -10.158], [-1.962, 7.976, -10.064], [-9.993, 12.149, -9.978], [-6.092, 12.013, -9.797], [1.933, 6.057, -8.752], [-1.947, 5.925, -8.621], [-1.979, 9.987, -8.539], [-6.027, 9.878, -8.484], [-10.023, 10.108, -8.452], [1.972, 2.13, -8.45], [-3.992, 10.019, -6.98], [-8.019, 10.023, -6.937], [0.032, 6.008, -7.029], [-3.957, 6.0, -7.014], [-8.039, 14.064, -6.948], [-0.105, 2.027, -7.032], [-4.012, 12.035, -5.692], [-8.024, 12.035, -5.692], [0.0, 8.024, -5.692], [-4.012, 8.024, -5.692], [0.0, 0.0, -5.692], [0.0, 4.012, -5.692], [-6.018, 12.035, -4.398], [-10.03, 12.035, -4.398], [-2.006, 8.024, -4.398], [-6.018, 8.024, -4.398], [2.006, 4.012, -4.398], [-2.006, 4.012, -4.398], [-6.018, 10.03, -2.846], [-6.018, 14.041, -2.846], [-2.006, 6.018, -2.846], [-2.006, 10.03, -2.846], [-10.03, 14.041, -2.846], [2.006, 6.018, -2.846], [-4.012, 10.03, -1.294], [-8.024, 10.03, -1.294], [0.0, 6.018, -1.294], [-4.012, 6.018, -1.294], [-8.024, 14.041, -1.294], [0.0, 2.006, -1.294], [-4.012, 12.035, 0.0], [-8.024, 12.035, 0.0], [0.0, 8.024, 0.0], [-4.012, 8.024, 0.0], [0.0, 0.0, 0.0], [0.0, 4.012, 0.0], [-6.018, 12.035, 1.294], [-10.03, 12.035, 1.294], [-2.006, 8.024, 1.294], [-6.018, 8.024, 1.294], [2.006, 4.012, 1.294], [-2.006, 4.012, 1.294], [-6.018, 10.03, 2.846], [-6.018, 14.041, 2.846], [-2.006, 6.018, 2.846], [-2.006, 10.03, 2.846], [-10.03, 14.041, 2.846], [2.006, 6.018, 2.846], [-4.012, 10.03, 4.398], [-8.024, 10.03, 4.398], [0.0, 6.018, 4.398], [-4.012, 6.018, 4.398], [-8.024, 14.041, 4.398], [0.0, 2.006, 4.398], [-4.012, 12.035, 5.692], [-8.024, 12.035, 5.692], [0.0, 8.024, 5.692], [-4.012, 8.024, 5.692], [0.0, 0.0, 5.692], [0.0, 4.012, 5.692], [-6.011, 12.05, 6.903], [-10.053, 12.067, 6.935], [-1.974, 7.931, 7.047], [-5.992, 7.983, 6.976], [1.971, 4.077, 7.039], [-2.012, 3.983, 7.058], [-6.101, 14.052, 8.414], [-5.936, 10.058, 8.411], [1.88, 2.011, 8.499], [-5.932, 5.97, 8.529], [-1.964, 5.933, 8.702], [1.959, 6.042, 8.729], [-8.019, 10.164, 9.786], [-8.092, 13.936, 9.936], [-3.958, 10.105, 9.968], [-0.009, 1.869, 10.236], [-4.001, 6.051, 10.254], [-0.036, 5.946, 10.431], [-8.052, 8.217, 11.036], [3.658, 3.744, 11.347], [-8.336, 11.959, 11.311], [-0.522, 8.008, 11.662], [0.459, 3.757, 11.677], [-4.192, 8.496, 11.679], [-6.039, 11.862, 12.122], [-2.975, 6.201, 12.448], [-2.047, 4.027, 12.701], [-6.518, 8.593, 12.763], [-0.484, 5.682, 12.859], [-9.59, 10.538, 12.959], [-9.773, 13.14, 12.979], [2.258, 3.342, 13.17], [-5.06, 5.979, 13.25], [-2.451, 8.382, 13.26], [-7.306, 13.203, 13.274], [-5.213, 10.3, 13.319], [-0.668, 1.102, 13.503], [-8.647, 8.817, 13.941], [-11.226, 11.635, 13.968], [-3.931, 4.228, 14.089], [-2.12, 2.399, 14.188], [-6.687, 6.922, 14.218], [0.694, 4.468, 14.373], [-1.558, 6.851, 14.562], [-6.469, 11.61, 14.587], [-3.975, 9.161, 14.685], [-8.723, 14.151, 14.765], [-8.846, 11.646, 15.005], [0.786, 2.077, 14.999], [-3.941, 6.804, 15.113], [-1.651, 4.56, 15.097], [-6.41, 9.213, 15.13], [2.73, 4.184, 15.854], [-1.99, 8.837, 16.016], [-4.465, 11.207, 16.079], [-6.77, 13.611, 16.024], [0.365, 6.418, 16.077], [-8.46, 9.604, 16.304], [-10.893, 12.025, 16.273], [-6.057, 7.184, 16.402], [-1.252, 2.48, 16.365], [-3.667, 4.798, 16.381], [0.272, 4.007, 16.689], [-2.118, 6.357, 16.799], [-4.557, 8.746, 16.831], [-6.934, 11.126, 16.776], [-9.345, 13.558, 16.773], [-2.109, 3.985, 17.694], [-4.495, 6.364, 17.721], [-6.939, 8.762, 17.697], [-9.328, 11.18, 17.647], [0.322, 1.563, 17.622], [-0.584, 5.484, 18.136], [-2.974, 7.913, 18.107], [-5.417, 10.291, 18.154], [-7.792, 12.696, 18.082], [1.845, 3.123, 17.99], [1.807, 5.499, 18.41], [-0.585, 7.878, 18.463], [-3.021, 10.297, 18.47], [-5.397, 12.696, 18.418], [-7.792, 15.097, 18.384], [-0.162, 3.44, 19.441], [-2.611, 5.894, 19.494], [-5.003, 8.275, 19.515], [-7.423, 10.705, 19.514], [-9.816, 13.119, 19.459], [-2.566, 3.488, 19.831], [-5.005, 5.89, 19.855], [-7.411, 8.307, 19.855], [-9.812, 10.706, 19.812], [-0.171, 1.053, 19.772], [-0.09, 5.972, 20.25], [-2.519, 8.383, 20.265], [-4.929, 10.792, 20.286], [-7.324, 13.182, 20.239], [2.316, 3.538, 20.188], [-1.705, 1.917, 21.093], [-4.118, 4.344, 21.134], [-6.543, 6.764, 21.164], [-8.954, 9.178, 21.167], [-11.343, 11.574, 21.134], [0.777, 4.4, 21.514], [-1.635, 6.842, 21.555], [-4.06, 9.249, 21.589], [-6.466, 11.664, 21.604], [-8.855, 14.058, 21.554], [-1.626, 4.447, 21.895], [-4.03, 6.846, 21.924], [-6.459, 9.268, 21.933], [-8.872, 11.661, 21.916], [0.79, 1.999, 21.866], [0.399, 6.418, 22.915], [-2.031, 8.866, 22.95], [-4.45, 11.257, 23.013], [-6.869, 13.665, 22.995], [2.766, 4.029, 22.945], [-1.221, 2.412, 23.214], [-3.655, 4.796, 23.286], [-6.05, 7.254, 23.303], [-8.474, 9.646, 23.323], [-10.897, 12.041, 23.323], [0.292, 3.926, 23.66], [-2.117, 6.319, 23.676], [-4.532, 8.788, 23.748], [-6.939, 11.164, 23.767], [-9.364, 13.566, 23.713], [-2.091, 3.928, 24.582], [-4.491, 6.363, 24.602], [-6.908, 8.794, 24.654], [-9.37, 11.165, 24.662], [0.263, 1.56, 24.635]]}, "structure_relaxed_in_r2scan": {"lattice_angstrom": [[4.012, 4.012, 0.0], [-12.035, 12.035, 0.0], [0.452, -2.17, 41.334]], "species": ["Si", "Si", "Si", "Si", "Si", "V", "V", "V", "V", "V", "V", "V", "V", "V", "V", "Si", "Si", "P", "Si", "Si", "Co", "Co", "Co", "Co", "Co", "Co", "Co", "P", "Co", "Co", "P", "P", "P", "Co", "P", "P", "Al", "Al", "Al", "Al", "Al", "Al", "P", "P", "P", "P", "P", "P", "In", "In", "In", "In", "In", "In", "P", "P", "P", "P", "P", "P", "Al", "Al", "Al", "Al", "Al", "Al", "P", "P", "P", "P", "P", "P", "In", "In", "In", "In", "In", "In", "P", "P", "P", "P", "P", "P", "Al", "Al", "Al", "Al", "Al", "Al", "P", "P", "P", "P", "P", "P", "In", "In", "In", "In", "In", "In", "P", "P", "P", "P", "P", "P", "Al", "Al", "Al", "Al", "Al", "Al", "P", "P", "P", "P", "P", "P", "In", "In", "In", "In", "In", "In", "P", "P", "P", "P", "P", "P", "Al", "Al", "Al", "Al", "Al", "Al", "P", "V", "P", "P", "Co", "P", "P", "Co", "P", "Co", "Co", "Co", "P", "Co", "Co", "Co", "Co", "Co", "Si", "Si", "Si", "Si", "Si", "V", "V", "V", "V", "V", "V", "V", "V", "V", "V", "Si", "Si", "Si", "Si", "Si", "Co", "Co", "Co", "Co", "Co", "Co", "Co", "Co", "Co", "Co", "Si", "Si", "Si", "Si", "Si", "V", "V", "V", "V", "V", "V", "V", "V", "V", "V", "Si", "Si", "Si", "Si", "Si", "Co", "Co", "Co", "Co", "Co", "Co", "Co", "Co", "Co", "Co", "Si", "Si", "Si", "Si", "Si", "V", "V", "V", "V", "V", "V", "V", "V", "V", "V", "Si", "Si", "Si", "Si", "Si", "Co", "Co", "Co", "Co", "Co", "Co", "Co", "Co", "Co", "Co"], "cartesian_positions_angstrom": [[-1.016, 7.65, -16.293], [-3.379, 10.039, -16.256], [-8.302, 14.905, -16.239], [1.366, 5.26, -16.269], [-5.823, 12.516, -16.149], [-2.638, 3.648, -16.02], [-7.4, 8.43, -15.95], [-9.92, 10.911, -15.917], [-4.996, 5.996, -15.957], [-0.271, 1.278, -15.868], [-5.461, 10.359, -15.078], [-0.707, 5.623, -15.074], [-3.001, 7.956, -14.971], [1.633, 3.175, -14.932], [-7.959, 12.879, -14.959], [-7.902, 10.461, -14.545], [-5.318, 7.923, -14.477], [-10.276, 12.928, -14.405], [-0.738, 3.342, -14.377], [-3.019, 5.593, -14.474], [-7.804, 15.398, -14.101], [-3.116, 10.662, -14.085], [1.493, 6.012, -14.073], [-0.399, 7.886, -14.041], [-5.228, 12.716, -13.822], [-9.549, 11.204, -13.274], [0.148, 1.717, -13.21], [2.566, 4.388, -13.261], [-4.586, 6.268, -13.156], [-6.632, 9.192, -13.271], [-2.207, 9.0, -13.071], [-7.109, 13.684, -12.912], [-4.991, 10.661, -12.844], [-1.916, 4.536, -12.83], [-0.314, 6.041, -12.737], [-8.189, 10.033, -12.09], [0.138, 3.512, -11.68], [-4.12, 4.221, -11.578], [-3.848, 7.675, -11.516], [0.213, 0.394, -11.324], [-7.959, 12.246, -11.22], [-4.079, 11.948, -11.105], [-1.971, 4.014, -10.401], [2.086, 3.957, -10.234], [-5.911, 7.947, -10.134], [-1.969, 7.98, -10.068], [-9.96, 12.13, -9.938], [-6.051, 12.008, -9.824], [1.955, 6.027, -8.74], [-1.939, 5.906, -8.632], [-1.971, 9.981, -8.518], [-6.014, 9.886, -8.477], [-10.021, 10.084, -8.436], [1.98, 2.132, -8.456], [-3.984, 10.019, -6.974], [-8.007, 10.02, -6.936], [0.035, 6.006, -7.032], [-3.946, 5.996, -7.013], [-8.038, 14.062, -6.944], [-0.092, 2.028, -7.026], [-4.012, 12.035, -5.692], [-8.024, 12.035, -5.692], [0.0, 8.024, -5.692], [-4.012, 8.024, -5.692], [0.0, 0.0, -5.692], [0.0, 4.012, -5.692], [-6.018, 12.035, -4.398], [-10.03, 12.035, -4.398], [-2.006, 8.024, -4.398], [-6.018, 8.024, -4.398], [2.006, 4.012, -4.398], [-2.006, 4.012, -4.398], [-6.018, 10.03, -2.846], [-6.018, 14.041, -2.846], [-2.006, 6.018, -2.846], [-2.006, 10.03, -2.846], [-10.03, 14.041, -2.846], [2.006, 6.018, -2.846], [-4.012, 10.03, -1.294], [-8.024, 10.03, -1.294], [0.0, 6.018, -1.294], [-4.012, 6.018, -1.294], [-8.024, 14.041, -1.294], [0.0, 2.006, -1.294], [-4.012, 12.035, 0.0], [-8.024, 12.035, 0.0], [0.0, 8.024, 0.0], [-4.012, 8.024, 0.0], [0.0, 0.0, 0.0], [0.0, 4.012, 0.0], [-6.018, 12.035, 1.294], [-10.03, 12.035, 1.294], [-2.006, 8.024, 1.294], [-6.018, 8.024, 1.294], [2.006, 4.012, 1.294], [-2.006, 4.012, 1.294], [-6.018, 10.03, 2.846], [-6.018, 14.041, 2.846], [-2.006, 6.018, 2.846], [-2.006, 10.03, 2.846], [-10.03, 14.041, 2.846], [2.006, 6.018, 2.846], [-4.012, 10.03, 4.398], [-8.024, 10.03, 4.398], [0.0, 6.018, 4.398], [-4.012, 6.018, 4.398], [-8.024, 14.041, 4.398], [0.0, 2.006, 4.398], [-4.012, 12.035, 5.692], [-8.024, 12.035, 5.692], [0.0, 8.024, 5.692], [-4.012, 8.024, 5.692], [0.0, 0.0, 5.692], [0.0, 4.012, 5.692], [-6.011, 12.069, 6.902], [-10.049, 12.069, 6.933], [-1.976, 7.939, 7.038], [-5.996, 7.989, 6.973], [1.972, 4.083, 7.035], [-2.011, 3.987, 7.056], [-6.095, 14.064, 8.426], [-5.944, 10.07, 8.392], [1.894, 2.017, 8.493], [-5.94, 5.97, 8.52], [-1.96, 5.939, 8.702], [1.957, 6.049, 8.734], [-8.005, 10.183, 9.794], [-8.089, 13.941, 9.94], [-3.97, 10.121, 9.952], [0.003, 1.863, 10.222], [-4.012, 6.057, 10.233], [-0.029, 5.945, 10.45], [-8.017, 8.22, 11.013], [3.635, 3.755, 11.331], [-8.324, 11.963, 11.318], [-0.555, 7.989, 11.658], [0.413, 3.744, 11.68], [-4.174, 8.486, 11.644], [-5.981, 11.946, 12.128], [-3.0, 6.182, 12.391], [-2.016, 4.081, 12.706], [-6.5, 8.616, 12.775], [-0.444, 5.727, 12.904], [-9.628, 10.531, 12.951], [-9.758, 13.139, 12.97], [2.229, 3.352, 13.171], [-5.07, 5.966, 13.204], [-2.441, 8.356, 13.209], [-7.353, 13.212, 13.261], [-5.233, 10.34, 13.341], [-0.679, 1.084, 13.506], [-8.63, 8.814, 13.953], [-11.244, 11.647, 13.984], [-3.958, 4.226, 14.094], [-2.147, 2.396, 14.14], [-6.676, 6.93, 14.2], [0.67, 4.465, 14.407], [-1.611, 6.845, 14.56], [-6.498, 11.63, 14.594], [-3.971, 9.145, 14.636], [-8.744, 14.134, 14.763], [-8.856, 11.63, 14.994], [0.78, 2.096, 14.949], [-3.969, 6.802, 15.09], [-1.653, 4.556, 15.093], [-6.404, 9.223, 15.122], [2.706, 4.16, 15.852], [-2.011, 8.829, 16.004], [-4.461, 11.185, 16.049], [-6.785, 13.605, 16.026], [0.341, 6.418, 16.056], [-8.46, 9.602, 16.295], [-10.892, 12.04, 16.255], [-6.054, 7.187, 16.381], [-1.267, 2.477, 16.332], [-3.669, 4.804, 16.371], [0.263, 3.992, 16.713], [-2.127, 6.362, 16.812], [-4.549, 8.751, 16.82], [-6.938, 11.13, 16.792], [-9.346, 13.562, 16.787], [-2.111, 3.977, 17.686], [-4.502, 6.364, 17.717], [-6.936, 8.758, 17.689], [-9.34, 11.185, 17.639], [0.308, 1.563, 17.608], [-0.588, 5.487, 18.131], [-2.982, 7.914, 18.116], [-5.408, 10.294, 18.143], [-7.795, 12.7, 18.088], [1.84, 3.124, 18.0], [1.804, 5.511, 18.418], [-0.584, 7.884, 18.459], [-3.008, 10.297, 18.468], [-5.393, 12.704, 18.415], [-7.79, 15.106, 18.381], [-0.167, 3.453, 19.45], [-2.606, 5.896, 19.504], [-5.006, 8.284, 19.521], [-7.416, 10.704, 19.508], [-9.82, 13.126, 19.467], [-2.574, 3.491, 19.839], [-5.004, 5.892, 19.858], [-7.413, 8.306, 19.856], [-9.811, 10.711, 19.815], [-0.176, 1.063, 19.774], [-0.096, 5.974, 20.264], [-2.519, 8.384, 20.282], [-4.928, 10.792, 20.289], [-7.324, 13.187, 20.248], [2.314, 3.547, 20.2], [-1.711, 1.921, 21.113], [-4.129, 4.343, 21.15], [-6.548, 6.762, 21.18], [-8.96, 9.173, 21.175], [-11.355, 11.572, 21.139], [0.771, 4.403, 21.536], [-1.644, 6.836, 21.584], [-4.064, 9.248, 21.607], [-6.473, 11.657, 21.613], [-8.866, 14.054, 21.574], [-1.626, 4.433, 21.914], [-4.043, 6.846, 21.939], [-6.466, 9.259, 21.946], [-8.879, 11.655, 21.932], [0.772, 2.002, 21.882], [0.384, 6.415, 22.949], [-2.043, 8.854, 22.989], [-4.459, 11.251, 23.037], [-6.876, 13.658, 23.006], [2.755, 4.028, 22.962], [-1.227, 2.409, 23.256], [-3.656, 4.809, 23.294], [-6.051, 7.249, 23.327], [-8.478, 9.644, 23.342], [-10.904, 12.039, 23.324], [0.29, 3.937, 23.698], [-2.12, 6.329, 23.72], [-4.521, 8.782, 23.779], [-6.943, 11.171, 23.786], [-9.371, 13.566, 23.74], [-2.1, 3.935, 24.594], [-4.496, 6.362, 24.633], [-6.898, 8.8, 24.657], [-9.374, 11.174, 24.667], [0.278, 1.559, 24.644]]}}, {"contact_face": "(001)", "contact_strains_percent": [-0.9, -6.5], "area_angstrom2": 96.6, "formula": "Al30Co52In24P60Si49V50", "electron_barrier_eV": 1.1, "hole_barrier_eV": 1.13, "interface_energy_J_per_m2": 1.39, "rough_electron_barriers_at_the_semiconductors_upper_and_lower_faces_from_the_field_in_its_middle_eV": [0.98, 1.22], "k_mesh": [4, 4, 1], "largest_force_eV_per_angstrom": 0.084, "relaxation_settled": true, "thickest_mixed_layer_angstrom": 1.6, "contact_atoms": 151, "contact_atoms_over_3.6_angstrom_from_the_semiconductors": 104, "structure_from_the_learned_potential": {"lattice_angstrom": [[4.012, 8.024, 0.0], [-8.024, 8.024, 0.0], [1.093, 3.246, 43.9]], "species": ["Co", "Co", "Co", "Co", "Co", "Si", "Si", "Si", "Si", "Si", "V", "V", "V", "V", "V", "V", "V", "V", "V", "V", "Si", "Si", "Si", "Si", "P", "Co", "Co", "Co", "Co", "Co", "P", "P", "P", "P", "P", "Al", "Co", "Al", "Al", "Al", "Al", "Al", "P", "P", "P", "P", "P", "P", "In", "In", "In", "In", "In", "In", "P", "P", "P", "P", "P", "P", "Al", "Al", "Al", "Al", "Al", "Al", "P", "P", "P", "P", "P", "P", "In", "In", "In", "In", "In", "In", "P", "P", "P", "P", "P", "P", "Al", "Al", "Al", "Al", "Al", "Al", "P", "P", "P", "P", "P", "P", "In", "In", "In", "In", "In", "In", "P", "P", "P", "P", "P", "P", "Al", "Al", "Al", "Al", "Al", "Al", "P", "P", "P", "P", "P", "P", "In", "In", "In", "In", "In", "In", "P", "P", "P", "P", "P", "P", "Al", "Al", "Al", "Al", "Al", "Al", "Co", "P", "P", "P", "P", "P", "P", "Co", "Co", "Co", "Co", "Co", "Si", "Si", "Si", "Si", "Si", "V", "V", "V", "V", "V", "V", "V", "V", "V", "V", "Si", "Si", "Si", "Si", "Si", "Co", "Co", "Co", "Co", "Co", "Co", "Co", "Co", "Co", "Co", "Si", "Si", "Si", "Si", "Si", "V", "V", "V", "V", "V", "V", "V", "V", "V", "V", "Si", "Si", "Si", "Si", "Si", "Co", "Co", "Co", "Co", "Co", "Co", "Co", "Co", "Co", "Co", "Si", "Si", "Si", "Si", "Si", "V", "V", "V", "V", "V", "V", "V", "V", "V", "V", "Si", "Si", "Si", "Si", "Si", "Co", "Co", "Co", "Co", "Co", "Co", "Co", "Co", "Co", "Co", "Si", "Si", "Si", "Si", "Si", "V", "V", "V", "V", "V", "V", "V", "V", "V", "V", "Si", "Si", "Si", "Si", "Si", "Co", "Co", "Co", "Co", "Co"], "cartesian_positions_angstrom": [[2.107, 4.313, -16.234], [-4.303, 5.929, -16.147], [0.514, 10.743, -16.139], [-5.114, 9.085, -16.124], [1.276, 7.53, -16.105], [-1.338, 3.353, -15.813], [-2.994, 9.707, -15.777], [-3.799, 12.928, -15.797], [-2.185, 6.526, -15.744], [3.405, 8.081, -15.712], [-0.061, 5.448, -15.526], [0.699, 2.131, -15.497], [-1.661, 11.771, -15.492], [-0.918, 8.624, -15.458], [-6.517, 6.976, -15.459], [1.89, 9.511, -14.471], [-3.01, 4.524, -14.468], [-4.551, 10.995, -14.452], [2.576, 6.109, -14.376], [-3.637, 7.82, -14.249], [1.424, 3.96, -14.068], [-5.1, 5.684, -13.975], [-5.873, 8.889, -13.919], [0.587, 7.548, -13.822], [-0.192, 10.544, -13.809], [-3.075, 12.784, -13.691], [-2.331, 10.185, -13.663], [-0.755, 3.824, -13.645], [-1.458, 6.403, -13.608], [0.092, 0.278, -13.588], [0.389, 5.552, -12.791], [-3.979, 14.372, -12.623], [-4.098, 9.612, -12.512], [-0.856, 1.93, -12.524], [-3.322, 5.969, -12.487], [-1.351, 8.43, -12.274], [0.953, 9.318, -12.266], [-3.815, 11.973, -11.611], [0.262, 11.64, -11.447], [-0.015, 3.785, -11.218], [-0.064, 0.092, -11.12], [-4.163, 7.758, -11.085], [1.744, 8.207, -10.31], [-1.849, 11.987, -10.225], [-5.875, 11.964, -10.223], [-2.109, 8.036, -10.025], [-1.95, 4.025, -9.93], [-6.126, 7.986, -9.875], [1.91, 6.089, -8.785], [-1.971, 10.066, -8.564], [2.026, 9.96, -8.499], [-2.054, 13.893, -8.5], [-5.94, 10.098, -8.481], [-2.0, 6.046, -8.472], [0.003, 10.028, -6.972], [-4.041, 6.012, -6.972], [-3.944, 10.045, -6.962], [-4.126, 14.03, -7.054], [0.036, 2.008, -6.974], [0.045, 6.023, -7.004], [0.0, 12.035, -5.692], [-4.012, 8.024, -5.692], [-4.012, 12.035, -5.692], [0.0, 0.0, -5.692], [0.0, 4.012, -5.692], [0.0, 8.024, -5.692], [-2.006, 12.035, -4.398], [-6.018, 8.024, -4.398], [2.006, 4.012, -4.398], [2.006, 8.024, -4.398], [-2.006, 4.012, -4.398], [-2.006, 8.024, -4.398], [-2.006, 10.03, -2.846], [-6.018, 6.018, -2.846], [-6.018, 10.03, -2.846], [2.006, 6.018, -2.846], [2.006, 10.03, -2.846], [-2.006, 6.018, -2.846], [0.0, 10.03, -1.294], [-4.012, 6.018, -1.294], [-4.012, 10.03, -1.294], [-4.012, 14.041, -1.294], [0.0, 2.006, -1.294], [0.0, 6.018, -1.294], [0.0, 12.035, 0.0], [-4.012, 8.024, 0.0], [-4.012, 12.035, 0.0], [0.0, 0.0, 0.0], [0.0, 4.012, 0.0], [0.0, 8.024, 0.0], [-2.006, 12.035, 1.294], [-6.018, 8.024, 1.294], [2.006, 4.012, 1.294], [2.006, 8.024, 1.294], [-2.006, 4.012, 1.294], [-2.006, 8.024, 1.294], [-2.006, 10.03, 2.846], [-6.018, 6.018, 2.846], [-6.018, 10.03, 2.846], [2.006, 6.018, 2.846], [2.006, 10.03, 2.846], [-2.006, 6.018, 2.846], [0.0, 10.03, 4.398], [-4.012, 6.018, 4.398], [-4.012, 10.03, 4.398], [-4.012, 14.041, 4.398], [0.0, 2.006, 4.398], [0.0, 6.018, 4.398], [0.0, 12.035, 5.692], [-4.012, 8.024, 5.692], [-4.012, 12.035, 5.692], [0.0, 0.0, 5.692], [0.0, 4.012, 5.692], [0.0, 8.024, 5.692], [-2.005, 12.009, 6.914], [-6.022, 8.075, 6.928], [1.996, 4.089, 6.983], [1.992, 7.987, 7.03], [-1.983, 4.014, 7.079], [-1.998, 7.938, 7.022], [-2.081, 14.053, 8.356], [-1.974, 10.015, 8.443], [-6.07, 10.088, 8.459], [2.024, 9.976, 8.603], [1.924, 6.017, 8.673], [-1.929, 6.002, 8.738], [-4.01, 10.127, 9.91], [-4.186, 5.955, 9.97], [-3.932, 14.065, 10.055], [-0.061, 9.988, 10.09], [0.067, 1.838, 10.103], [0.08, 5.92, 10.473], [-4.026, 8.045, 11.009], [-4.022, 12.066, 11.296], [-0.309, 11.989, 11.299], [-0.208, 3.69, 11.535], [-7.804, 7.906, 11.558], [-0.217, 8.28, 11.743], [1.255, 6.626, 12.43], [-2.427, 4.333, 12.558], [1.997, 4.47, 12.584], [2.22, 8.704, 12.59], [-2.395, 7.862, 12.624], [-5.424, 8.804, 12.702], [-2.169, 11.379, 12.856], [-1.558, 2.644, 13.58], [-3.307, 9.587, 13.69], [-4.02, 12.322, 13.711], [3.259, 7.144, 13.755], [-2.449, 6.067, 13.798], [-0.317, 6.481, 14.018], [-1.982, 13.318, 14.102], [-1.081, 9.643, 14.079], [0.447, 3.303, 14.099], [-6.82, 7.971, 14.209], [0.078, 11.896, 14.348], [-4.466, 7.166, 14.401], [0.977, 8.538, 14.51], [-5.542, 10.188, 14.652], [1.74, 5.416, 14.712], [-1.004, 4.622, 15.592], [-2.574, 11.118, 15.616], [-0.21, 1.387, 15.61], [-1.792, 7.808, 15.627], [-3.446, 14.205, 15.778], [-2.332, 2.551, 15.72], [-3.85, 9.002, 15.89], [-3.123, 5.72, 15.899], [-4.692, 12.142, 15.939], [2.518, 7.358, 15.953], [-0.43, 9.992, 16.255], [-1.223, 13.199, 16.293], [0.381, 6.757, 16.311], [-5.988, 8.341, 16.311], [1.196, 3.533, 16.319], [2.421, 5.599, 17.298], [1.627, 8.896, 17.22], [-3.151, 3.969, 17.219], [-3.955, 7.241, 17.237], [-4.777, 10.409, 17.274], [0.319, 5.017, 17.676], [-0.457, 8.269, 17.667], [-1.247, 11.464, 17.675], [-6.047, 6.638, 17.728], [-6.886, 9.817, 17.668], [3.877, 7.738, 17.975], [-0.974, 2.919, 17.882], [-1.751, 6.169, 17.934], [-2.542, 9.386, 17.956], [-3.345, 12.574, 17.984], [1.057, 6.959, 19.084], [0.253, 10.17, 19.112], [-4.544, 5.343, 19.115], [-5.359, 8.565, 19.122], [1.857, 3.735, 19.102], [-4.881, 13.85, 19.409], [2.345, 9.044, 19.368], [-2.452, 4.227, 19.36], [-3.265, 7.442, 19.375], [-4.069, 10.645, 19.403], [-0.358, 4.806, 19.803], [-1.16, 8.03, 19.8], [-1.96, 11.231, 19.808], [-2.772, 14.44, 19.833], [0.438, 1.606, 19.802], [3.204, 7.572, 20.742], [-1.607, 2.748, 20.731], [-2.404, 5.958, 20.733], [-3.203, 9.163, 20.746], [-4.008, 12.374, 20.75], [-0.297, 6.547, 21.152], [-1.098, 9.756, 21.169], [-1.898, 12.96, 21.17], [-6.723, 8.155, 21.172], [0.501, 3.333, 21.166], [1.786, 5.419, 21.453], [0.994, 8.635, 21.438], [0.196, 11.847, 21.43], [-4.624, 7.029, 21.441], [-5.432, 10.235, 21.45], [-1.012, 4.625, 22.592], [-1.817, 7.828, 22.59], [-2.621, 11.036, 22.598], [-3.424, 14.243, 22.594], [-0.217, 1.413, 22.595], [2.512, 7.345, 22.875], [-2.303, 2.543, 22.863], [-3.1, 5.743, 22.871], [-3.909, 8.951, 22.874], [-4.712, 12.157, 22.872], [0.405, 6.76, 23.289], [-0.396, 9.978, 23.29], [-1.194, 13.176, 23.292], [-6.016, 8.362, 23.299], [1.205, 3.546, 23.294], [2.452, 5.608, 24.232], [1.644, 8.833, 24.213], [-3.161, 4.015, 24.237], [-3.967, 7.218, 24.229], [-4.78, 10.428, 24.233], [0.347, 5.028, 24.651], [-0.459, 8.245, 24.642], [-1.257, 11.45, 24.653], [-6.074, 6.625, 24.647], [-6.888, 9.839, 24.655], [3.867, 7.742, 24.937], [-0.951, 2.959, 24.924], [-1.742, 6.15, 24.943], [-2.553, 9.368, 24.927], [-3.353, 12.556, 24.925], [1.081, 6.961, 26.047], [0.252, 10.172, 26.093], [-4.548, 5.349, 26.084], [-5.356, 8.555, 26.069], [1.843, 3.73, 26.109], [-4.869, 13.816, 26.37], [2.349, 9.07, 26.329], [-2.465, 4.226, 26.382], [-3.261, 7.447, 26.359], [-4.08, 10.637, 26.363], [-0.359, 4.801, 26.785], [-1.171, 8.052, 26.773], [-1.972, 11.222, 26.78], [-2.771, 14.423, 26.775], [0.419, 1.619, 26.787]]}, "structure_relaxed_in_r2scan": {"lattice_angstrom": [[4.012, 8.024, 0.0], [-8.024, 8.024, 0.0], [1.102, 3.253, 43.956]], "species": ["Co", "Co", "Co", "Co", "Co", "Si", "Si", "Si", "Si", "Si", "V", "V", "V", "V", "V", "V", "V", "V", "V", "V", "Si", "Si", "Si", "Si", "P", "Co", "Co", "Co", "Co", "Co", "P", "P", "P", "P", "P", "Al", "Co", "Al", "Al", "Al", "Al", "Al", "P", "P", "P", "P", "P", "P", "In", "In", "In", "In", "In", "In", "P", "P", "P", "P", "P", "P", "Al", "Al", "Al", "Al", "Al", "Al", "P", "P", "P", "P", "P", "P", "In", "In", "In", "In", "In", "In", "P", "P", "P", "P", "P", "P", "Al", "Al", "Al", "Al", "Al", "Al", "P", "P", "P", "P", "P", "P", "In", "In", "In", "In", "In", "In", "P", "P", "P", "P", "P", "P", "Al", "Al", "Al", "Al", "Al", "Al", "P", "P", "P", "P", "P", "P", "In", "In", "In", "In", "In", "In", "P", "P", "P", "P", "P", "P", "Al", "Al", "Al", "Al", "Al", "Al", "Co", "P", "P", "P", "P", "P", "P", "Co", "Co", "Co", "Co", "Co", "Si", "Si", "Si", "Si", "Si", "V", "V", "V", "V", "V", "V", "V", "V", "V", "V", "Si", "Si", "Si", "Si", "Si", "Co", "Co", "Co", "Co", "Co", "Co", "Co", "Co", "Co", "Co", "Si", "Si", "Si", "Si", "Si", "V", "V", "V", "V", "V", "V", "V", "V", "V", "V", "Si", "Si", "Si", "Si", "Si", "Co", "Co", "Co", "Co", "Co", "Co", "Co", "Co", "Co", "Co", "Si", "Si", "Si", "Si", "Si", "V", "V", "V", "V", "V", "V", "V", "V", "V", "V", "Si", "Si", "Si", "Si", "Si", "Co", "Co", "Co", "Co", "Co", "Co", "Co", "Co", "Co", "Co", "Si", "Si", "Si", "Si", "Si", "V", "V", "V", "V", "V", "V", "V", "V", "V", "V", "Si", "Si", "Si", "Si", "Si", "Co", "Co", "Co", "Co", "Co"], "cartesian_positions_angstrom": [[2.104, 4.31, -16.253], [-4.303, 5.928, -16.144], [0.514, 10.737, -16.157], [-5.114, 9.084, -16.136], [1.283, 7.531, -16.146], [-1.326, 3.367, -15.814], [-2.991, 9.706, -15.796], [-3.808, 12.926, -15.815], [-2.173, 6.537, -15.764], [3.397, 8.082, -15.715], [-0.051, 5.466, -15.527], [0.703, 2.131, -15.504], [-1.663, 11.791, -15.498], [-0.903, 8.65, -15.453], [-6.525, 6.97, -15.438], [1.909, 9.532, -14.467], [-3.006, 4.552, -14.512], [-4.525, 10.995, -14.476], [2.566, 6.102, -14.371], [-3.648, 7.808, -14.279], [1.433, 3.952, -14.113], [-5.11, 5.684, -13.954], [-5.885, 8.891, -13.931], [0.606, 7.536, -13.896], [-0.205, 10.598, -13.902], [-3.084, 12.768, -13.712], [-2.326, 10.155, -13.673], [-0.721, 3.832, -13.636], [-1.461, 6.412, -13.612], [0.078, 0.296, -13.594], [0.43, 5.561, -12.824], [-3.905, 14.391, -12.665], [-4.072, 9.559, -12.532], [-0.837, 1.956, -12.537], [-3.302, 5.95, -12.476], [-1.309, 8.424, -12.248], [0.915, 9.382, -12.339], [-3.818, 11.942, -11.615], [0.267, 11.608, -11.408], [0.011, 3.8, -11.213], [-0.076, 0.1, -11.138], [-4.168, 7.728, -11.049], [1.727, 8.214, -10.328], [-1.855, 11.986, -10.218], [-5.856, 11.971, -10.213], [-2.112, 8.021, -10.014], [-1.926, 4.023, -9.927], [-6.142, 7.98, -9.878], [1.904, 6.104, -8.78], [-1.974, 10.064, -8.559], [2.026, 9.947, -8.504], [-2.061, 13.889, -8.491], [-5.936, 10.091, -8.481], [-2.002, 6.04, -8.454], [0.007, 10.028, -6.972], [-4.045, 6.012, -6.967], [-3.947, 10.042, -6.958], [-4.131, 14.032, -7.049], [0.036, 2.007, -6.978], [0.047, 6.023, -6.998], [0.0, 12.035, -5.692], [-4.012, 8.024, -5.692], [-4.012, 12.035, -5.692], [0.0, 0.0, -5.692], [0.0, 4.012, -5.692], [0.0, 8.024, -5.692], [-2.006, 12.035, -4.398], [-6.018, 8.024, -4.398], [2.006, 4.012, -4.398], [2.006, 8.024, -4.398], [-2.006, 4.012, -4.398], [-2.006, 8.024, -4.398], [-2.006, 10.03, -2.846], [-6.018, 6.018, -2.846], [-6.018, 10.03, -2.846], [2.006, 6.018, -2.846], [2.006, 10.03, -2.846], [-2.006, 6.018, -2.846], [0.0, 10.03, -1.294], [-4.012, 6.018, -1.294], [-4.012, 10.03, -1.294], [-4.012, 14.041, -1.294], [0.0, 2.006, -1.294], [0.0, 6.018, -1.294], [0.0, 12.035, 0.0], [-4.012, 8.024, 0.0], [-4.012, 12.035, 0.0], [0.0, 0.0, 0.0], [0.0, 4.012, 0.0], [0.0, 8.024, 0.0], [-2.006, 12.035, 1.294], [-6.018, 8.024, 1.294], [2.006, 4.012, 1.294], [2.006, 8.024, 1.294], [-2.006, 4.012, 1.294], [-2.006, 8.024, 1.294], [-2.006, 10.03, 2.846], [-6.018, 6.018, 2.846], [-6.018, 10.03, 2.846], [2.006, 6.018, 2.846], [2.006, 10.03, 2.846], [-2.006, 6.018, 2.846], [0.0, 10.03, 4.398], [-4.012, 6.018, 4.398], [-4.012, 10.03, 4.398], [-4.012, 14.041, 4.398], [0.0, 2.006, 4.398], [0.0, 6.018, 4.398], [0.0, 12.035, 5.692], [-4.012, 8.024, 5.692], [-4.012, 12.035, 5.692], [0.0, 0.0, 5.692], [0.0, 4.012, 5.692], [0.0, 8.024, 5.692], [-2.005, 12.002, 6.911], [-6.023, 8.065, 6.928], [1.996, 4.076, 6.969], [1.995, 7.997, 7.022], [-1.982, 4.012, 7.07], [-1.998, 7.934, 7.02], [-2.08, 14.04, 8.35], [-1.97, 10.009, 8.438], [-6.086, 10.081, 8.447], [2.028, 9.983, 8.601], [1.932, 6.011, 8.639], [-1.926, 5.989, 8.731], [-4.022, 10.094, 9.887], [-4.193, 5.909, 9.965], [-3.94, 14.005, 10.039], [-0.059, 9.985, 10.097], [0.071, 1.823, 10.118], [0.099, 5.908, 10.434], [-4.045, 8.003, 10.966], [-4.015, 12.006, 11.282], [-0.308, 11.973, 11.33], [-0.208, 3.708, 11.518], [-7.942, 7.854, 11.506], [-0.244, 8.226, 11.687], [1.246, 6.631, 12.422], [-2.388, 4.367, 12.546], [2.019, 4.52, 12.574], [2.171, 8.721, 12.588], [-2.405, 7.868, 12.558], [-5.312, 8.832, 12.746], [-2.196, 11.371, 12.898], [-1.569, 2.65, 13.564], [-3.305, 9.57, 13.7], [-4.016, 12.388, 13.705], [3.251, 7.158, 13.753], [-2.5, 6.095, 13.782], [-0.346, 6.491, 14.012], [-1.96, 13.335, 14.102], [-1.084, 9.628, 14.09], [0.436, 3.312, 14.075], [-6.84, 8.048, 14.151], [0.049, 11.903, 14.304], [-4.495, 7.18, 14.466], [0.972, 8.531, 14.504], [-5.568, 10.207, 14.679], [1.712, 5.437, 14.696], [-0.991, 4.635, 15.591], [-2.552, 11.142, 15.595], [-0.205, 1.42, 15.62], [-1.786, 7.809, 15.626], [-3.423, 14.266, 15.747], [-2.347, 2.563, 15.703], [-3.849, 9.029, 15.912], [-3.114, 5.718, 15.89], [-4.676, 12.172, 15.921], [2.511, 7.368, 15.954], [-0.433, 10.006, 16.257], [-1.217, 13.201, 16.283], [0.383, 6.76, 16.332], [-5.992, 8.353, 16.318], [1.207, 3.549, 16.31], [2.433, 5.607, 17.281], [1.626, 8.905, 17.214], [-3.155, 3.981, 17.221], [-3.96, 7.239, 17.232], [-4.774, 10.445, 17.274], [0.327, 5.022, 17.685], [-0.463, 8.278, 17.665], [-1.248, 11.469, 17.683], [-6.045, 6.638, 17.728], [-6.878, 9.836, 17.672], [3.877, 7.745, 17.974], [-0.979, 2.924, 17.856], [-1.757, 6.167, 17.93], [-2.546, 9.387, 17.976], [-3.349, 12.582, 17.988], [1.046, 6.964, 19.094], [0.246, 10.168, 19.121], [-4.546, 5.344, 19.124], [-5.363, 8.572, 19.126], [1.851, 3.741, 19.122], [-4.883, 13.861, 19.413], [2.348, 9.052, 19.368], [-2.448, 4.226, 19.362], [-3.266, 7.445, 19.382], [-4.068, 10.656, 19.41], [-0.355, 4.816, 19.814], [-1.16, 8.033, 19.81], [-1.958, 11.241, 19.822], [-2.769, 14.453, 19.838], [0.44, 1.621, 19.809], [3.21, 7.582, 20.755], [-1.601, 2.753, 20.748], [-2.4, 5.962, 20.746], [-3.199, 9.172, 20.759], [-4.001, 12.388, 20.762], [-0.294, 6.555, 21.174], [-1.095, 9.764, 21.188], [-1.894, 12.974, 21.188], [-6.72, 8.169, 21.187], [0.503, 3.344, 21.192], [1.797, 5.433, 21.472], [1.005, 8.648, 21.45], [0.207, 11.861, 21.442], [-4.615, 7.045, 21.458], [-5.422, 10.25, 21.466], [-1.003, 4.639, 22.621], [-1.807, 7.843, 22.616], [-2.609, 11.052, 22.625], [-3.415, 14.26, 22.617], [-0.206, 1.427, 22.625], [2.512, 7.355, 22.898], [-2.302, 2.552, 22.885], [-3.099, 5.754, 22.892], [-3.908, 8.962, 22.897], [-4.709, 12.166, 22.895], [0.406, 6.768, 23.324], [-0.393, 9.985, 23.323], [-1.191, 13.185, 23.322], [-6.012, 8.369, 23.328], [1.21, 3.554, 23.332], [2.45, 5.615, 24.265], [1.645, 8.841, 24.246], [-3.16, 4.024, 24.268], [-3.967, 7.227, 24.264], [-4.776, 10.436, 24.271], [0.344, 5.033, 24.694], [-0.46, 8.251, 24.682], [-1.257, 11.457, 24.69], [-6.078, 6.629, 24.683], [-6.886, 9.842, 24.696], [3.859, 7.742, 24.969], [-0.956, 2.957, 24.953], [-1.752, 6.157, 24.974], [-2.561, 9.37, 24.96], [-3.361, 12.555, 24.957], [1.077, 6.965, 26.082], [0.25, 10.175, 26.126], [-4.549, 5.357, 26.122], [-5.359, 8.551, 26.112], [1.836, 3.732, 26.159], [-4.869, 13.82, 26.408], [2.354, 9.07, 26.369], [-2.463, 4.23, 26.415], [-3.26, 7.455, 26.405], [-4.085, 10.636, 26.415], [-0.36, 4.818, 26.848], [-1.168, 8.056, 26.826], [-1.974, 11.226, 26.829], [-2.774, 14.422, 26.827], [0.427, 1.628, 26.834]]}}], "notes_on_the_results": {"notes": ["in cells 1, 2 and 3 the two interfaces together are rich in the semiconductor's anions, as the search could choose among a face's endings and add atoms; a real contact with fewer to draw on could have another barrier", "the chemical potentials given are in the middle of the range that the two crystals allow; the search could add or remove atoms at those, as if from a reservoir, and the interface energy includes what that gained; had the two crystals been their only source, with pure elements left over, the same cells would give about 2.3 J/m², or less if those elements reacted in turn", "in 2 of its 3 cells the two crystals have mixed, so the interface isn't abrupt: the barrier there is that of the mixed layer found, and not of the contact's own crystal and face, and the interface energy includes the heat of that reaction, as far as this thin cell and short search let it go"]}, "run_times": ["structure search with the learned potential PET-MAD, 3 runs (210 to 265 atoms): 1,071 to 1,474 s each on 16 vCPUs (AMD EPYC).", "r²SCAN relaxation in our DFT code, 2 runs (210 to 246 atoms): 376 to 751 s each on 16 vCPUs (Intel Xeon).", "r²SCAN single point in our DFT code (210 atoms): 926 s on 16 vCPUs (AMD EPYC).", "r²SCAN single point in our DFT code, 2 runs (246 to 265 atoms): 204 to 311 s each on 60 vCPUs (AMD EPYC).", "r²SCAN relaxation in our DFT code (265 atoms): 258 s on 60 vCPUs (AMD EPYC)."]}